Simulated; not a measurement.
{"formula": "Sc11Fe4", "space_group": "Fm-3m", "property": "magnetocrystalline anisotropy and orbital moments", "method": {"name": "r²SCAN with spin–orbit coupling, by second variation with a local stand-in for r²SCAN's exchange–correlation kernel in the spins' response", "program": "dft", "known_error": "We haven't tested its orbital moments against measurements."}, "notes": ["In the calculated order, spins are opposed in all of the Fe2–Fe3 pairs at 4.73 Å and in none of the Fe3–Fe3 pairs at 4.73 Å. An element's sites are numbered as they come in the structure. The real crystal's pattern can be another.", "Orbital moments are means over a site's atoms, within atomic spheres, in second variation, and positive where parallel to the atom's spin.", "The finest k-mesh has 64 points, with 316 empty bands and a smearing of 0.1 eV.", "The remaining notes are on the crystal's structure and ground state.", "r²SCAN puts the magnetic metals Cr, Fe and Co too low in energy beside many of their compounds, so one that has been made can seem unstable, most of all where that element is among its competing phases.", "r²SCAN can give a metal moments that are too large, or that the real one lacks, and can choose the wrong order."], "structure": {"cell": {"a": 13.388}, "sites": [["Sc", "24e", 0.1944, 0, 0], ["Sc", "32f", 0.1582, 0.1582, 0.1582], ["Sc", "32f", 0.3841, 0.3841, 0.3841], ["Fe", "4a", 0, 0, 0], ["Fe", "4b", 0.5, 0.5, 0.5], ["Fe", "24d", 0, 0.25, 0.25]], "relaxed_in": "r²SCAN", "starting_structure": "a guess, made by putting other elements into another crystal's structure, and relaxing or resizing it with learned potentials"}, "values": {"anisotropy_constant_MJ_per_m3": null, "spin_magnetisation_T": 0.08, "orbital_moments_μB": {"spins along a": {"Sc1": -0.002, "Sc2": -0.003, "Fe1": 0.029, "Fe2": 0.016, "Fe3": 0.041}}}, "ground_state": {"method": "r²SCAN", "program": "dft", "energy_above_hull_meV_per_atom": 92, "magnetic_order": "ferrimagnetic"}, "notes_on_the_results": {"notes": ["Spin–orbit coupling is added to the collinear state by second variation. In r²SCAN the spin moments within atomic spheres are Sc1 −0.23, Sc2 −0.44, Sc3 −0.11, Fe1 1.65, Fe2 −1.05, Fe3 2.47 μB.", "The crystal and its order are cubic, so to second order in the coupling no direction is favoured. The fourth-order constant that is left isn't calculated. In a metal it is usually some hundredths of a MJ/m³, but can be much more where an atom has a large orbital moment."]}, "run_times": {"this_property": ["r²SCAN single point with force-theorem magnetic anisotropy (30 atoms, 4×4×4 k-mesh, spin-polarised): 3.0 min on 16 vCPUs (Intel Xeon)."]}}